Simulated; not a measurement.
{"formula": "Rb3Pb2PaS6", "space_group": "C2/m", "property": "effective masses", "method": {"name": "r²SCAN+rVV10 without spin–orbit coupling or phonons, as the bare bands' conductivity masses, averaged over each edge's carriers at 300 K", "program": "The DFT code and BoltzTraP2 26.3.1"}, "notes": ["A carrier's mass is the harmonic mean over directions.", "The distance to the next band is the least at one k-point, among the states within 0.1 eV of the edge.", "A density-of-states mass gives the effective density of states at 300 K, and can lie under the conductivity mass where a band isn't parabolic.", "Values are capped at 50 mₑ. A heavier mass is only rough, and the interpolation's noise can make it far too light.", "In reality an actinide's 5f bands are much changed by spin–orbit coupling and by correlation, which are left out, so the figures for any edge that is made of them are only a rough guide.", "Coordinates of k are in the reciprocal axes of the conventional cell.", "The remaining notes are on the crystal's structure and ground state.", "Few compounds of Pa have been made, so a missing competing phase is likelier than usual.", "Without spin–orbit coupling, the gap in r²SCAN+rVV10 of a compound of Pb, Bi or Po can be far wider than the real one, as it is in PbTe and Bi₂Te₃.", "With spin–orbit coupling a gap in r²SCAN+rVV10 is usually too narrow, so it needn't be nearer the real one than the gap without."], "caution": "Some of these results are doubtful; see the notes after them.", "structure": {"cell": {"a": 7.348, "b": 12.677, "c": 7.87, "beta": 107.94}, "sites": [["Rb", "2a", 0, 0, 0], ["Rb", "4g", 0, 0.3226, 0], ["Pb", "4h", 0, 0.1653, 0.5], ["Pa", "2d", 0, 0.5, 0.5], ["S", "4i", 0.2673, 0, 0.703], ["S", "8j", 0.2171, 0.3487, 0.6987]], "relaxed_in": "r²SCAN+rVV10", "starting_structure": "a calculated one from the Alexandria database"}, "values": {"electron_mass_mₑ": "over 50", "electron_masses_by_direction_mₑ": {"along a": 43, "along b": "over 50", "normal to the ab plane": "over 50"}, "electron_density_of_states_mass_mₑ": 18, "effective_density_of_conduction_states_at_300_K_per_cm3": 1.9e+21, "conduction_bottom_at": "zone-boundary point k = (0, 1, 0.5)", "distance_to_the_next_conduction_band_eV": 0.12, "hole_mass_mₑ": 1.0, "hole_masses_by_direction_mₑ": {"along a": 0.64, "along b": 0.71, "normal to the ab plane": 36}, "hole_density_of_states_mass_mₑ": 2.5, "effective_density_of_valence_states_at_300_K_per_cm3": 9.7e+19, "valence_top_at": "zone-boundary point k = (0, 0, 0.5)", "distance_to_the_next_valence_band_eV": 0.55}, "ground_state": {"method": "r²SCAN+rVV10", "program": "dft", "energy_above_hull_meV_per_atom": 0, "magnetic_order": "none"}, "notes_on_the_results": {"notes": ["Electrons, whose edge lies at the zone-boundary point k = (0, 1, 0.5): 42.8 mₑ along a, 61 along b and 110 normal to the ab plane, with a harmonic mean of 61. Their density-of-states mass, with all bands and valleys, is 17.9 mₑ. At the edge's own wavevector, the next band lies 0.16 eV higher. Among the states within 0.1 eV of the edge, that vertical distance falls to about 0.12 eV.", "HSE06 puts the conduction bottom at zone-boundary point k = (0.5, 0.5, 0), so the electrons' masses may differ from these."], "on_the_method": {"known_error": "We have no test on bands as narrow as its electrons', whose masses depend strongly on the functional, and whose real carriers often hop as small polarons."}}, "run_times": {"this_property": ["r²SCAN+rVV10 single point with band energies, 5 runs (12 atoms, 30 k-points): from 6 s (bands at 53 k-points) to 31 s (bands at 320 k-points) on 16 vCPUs, summing to 86 s.", "r²SCAN+rVV10 single point with band energies (12 atoms, 30 k-points, bands at 1 k-point): 10 s on 4 vCPUs (AMD EPYC).", "BoltzTraP2, band interpolation and Boltzmann transport (12 atoms, 7 bands, 568 irreducible k-points): 5 s on 4 vCPUs (Intel Xeon).", "Together these used 24 vCPU-minutes."]}}